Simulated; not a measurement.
{"material": "amorphous In₁₄As₅Se₇₂Te₉", "nominal_atomic_percent": {"As": 5.0, "In": 14.0, "Se": 72.0, "Te": 9.0}, "how_its_cells_were_made": "A learned potential (a NEP) cooled 6 melts of about 100 atoms (starting temperature 1200 K) at 0.7 to 2.1 K/ps, under 0.3 GPa, and another, PET-MAD, annealed them. VASP, in r²SCAN+rVV10 without spin, then relaxed each glass's atoms and volume at 0 K. The melts were cooled under a load, which was chosen to bring six trial glasses near their measured densities. So fast a quench leaves more disorder than a real glass has, and the composition may really crystallise or unmix.", "cell": "Number 3 of 6. One cell's values scatter about the glass's.", "atoms_in_the_cell": {"As": 5, "In": 13, "Se": 70, "Te": 9}, "structure": {"method": "A learned potential's quench, last relaxed in r²SCAN+rVV10 by our DFT code.", "cubic_cell_side_angstrom": 14.246, "positions_angstrom": {"As": [[9.48, 2.57, 11.69], [2.0, 9.05, 1.16], [4.25, 0.19, 7.19], [4.63, 12.36, 13.3], [1.97, 6.73, 12.22]], "In": [[5.64, 7.11, 5.11], [12.52, 0.78, 9.99], [13.26, 7.18, 14.16], [6.45, 6.45, 1.34], [1.7, 13.21, 9.57], [5.22, 0.79, 10.61], [9.46, 5.84, 13.62], [2.6, 4.85, 5.83], [12.93, 4.18, 11.59], [12.31, 3.71, 7.54], [12.71, 11.44, 8.94], [6.29, 3.89, 12.82], [8.74, 8.67, 2.66]], "Se": [[12.07, 7.94, 4.16], [8.85, 0.4, 5.54], [12.94, 3.21, 5.07], [8.93, 6.09, 2.06], [3.3, 12.13, 7.48], [2.6, 4.52, 11.56], [0.6, 6.01, 7.09], [13.91, 6.79, 3.3], [3.18, 6.48, 3.76], [3.44, 1.56, 12.65], [0.62, 10.74, 10.33], [9.98, 10.26, 1.05], [9.89, 12.43, 2.19], [5.91, 7.38, 9.54], [10.52, 1.85, 8.37], [6.98, 3.03, 3.05], [6.33, 14.11, 8.26], [13.99, 3.06, 9.46], [13.81, 13.6, 7.92], [6.02, 8.61, 2.69], [11.61, 1.74, 12.4], [11.46, 8.47, 10.25], [13.84, 6.75, 11.55], [7.11, 0.47, 0.69], [3.01, 1.28, 8.96], [1.65, 6.28, 0.31], [11.02, 6.02, 7.39], [5.87, 1.73, 4.61], [9.49, 11.2, 5.23], [10.33, 4.78, 11.09], [8.12, 5.99, 5.1], [8.35, 9.99, 11.75], [11.8, 11.5, 5.61], [4.39, 3.11, 0.11], [6.31, 3.16, 10.4], [6.84, 6.46, 13.01], [5.12, 4.45, 2.38], [14.09, 11.95, 12.35], [9.29, 12.68, 8.96], [4.76, 9.1, 12.78], [9.15, 8.13, 10.5], [4.97, 5.09, 6.72], [1.86, 1.48, 3.81], [6.77, 13.53, 12.85], [0.49, 3.25, 13.31], [9.29, 8.83, 5.21], [8.71, 3.19, 13.91], [3.19, 14.07, 14.19], [2.79, 11.34, 1.93], [5.62, 9.41, 6.41], [9.77, 1.33, 3.55], [1.66, 2.4, 5.96], [6.77, 13.22, 2.45], [4.11, 12.51, 10.96], [3.33, 10.88, 4.12], [10.99, 12.6, 10.61], [11.69, 9.3, 8.03], [2.56, 9.89, 13.14], [2.08, 6.93, 8.7], [12.04, 5.14, 1.08], [10.53, 13.79, 0.43], [4.84, 14.23, 3.36], [10.82, 8.02, 13.53], [4.42, 8.93, 10.38], [13.64, 13.26, 2.94], [0.32, 14.19, 11.68], [13.98, 9.64, 0.64], [3.47, 5.17, 9.37], [10.88, 0.16, 6.71], [1.55, 3.05, 2.2]], "Te": [[7.23, 11.45, 10.01], [13.19, 13.69, 0.56], [12.91, 10.6, 3.43], [1.45, 8.34, 4.25], [10.55, 3.62, 4.27], [1.46, 11.92, 5.68], [8.52, 5.65, 7.57], [7.51, 8.87, 8.01], [13.31, 2.93, 1.14]]}}, "density": {"method": "The volume that VASP's r²SCAN+rVV10 gave after the learned potential's quench.", "known_error": "It was about 4% under the measured density in 32 chalcogenide glasses and films.", "g_per_cm3": 4.91}, "thermal_conductivity": {"method": "Calculated by the harmonic theory of Allen and Feldman, in r²SCAN+rVV10 without spin, by our plane-wave PAW DFT code. That relaxed the cell's atoms again at its volume, to 0.003 eV/Å, and found its force constants by perturbation theory, at 300 eV and Γ. They were interpolated to 4×4×4 wavevectors. The long-ranged forces of the Born charges are left out in this cell, where the filled and empty levels at that k-point, which may be a defect's, lie within 0.5 eV, and the levels there are smeared by 0.05 eV. A mode's diffusivity sums its couplings to the others by the heat flux, and we gave that sum's delta function a Gaussian's standard deviation of 0.36 meV, which is four spacings of the lower half of the modes. The modes have Bose–Einstein statistics, and the structure is frozen at every temperature. Anharmonicity, the long free paths of sound waves, any electrons' heat and a film's interfaces are left out.", "known_error": "It usually reads low, and it failed its check on changes. For about 35 chalcogenide glasses and films at room temperature, it gave a median of about 0.75 of the measured value, and 0.6 to 1.15 for eight in ten. Most bulk selenides read about 0.7, as did Ge₂Sb₂Te₅, the best-measured film, while one laboratory's films and two Te-rich glasses mostly read high. It followed the changes among bulk Ge–Ga–Se glasses, but among like tellurides it did worse than assuming none. Other temperatures are unchecked, and many such glasses soften or crystallise below 600 K.", "cautions": ["Some of these results are doubtful; see the notes after them."], "at_300_k_w_per_m_k": 0.152, "along_x_y_and_z_at_300_k_w_per_m_k": [0.154, 0.14, 0.161], "by_temperature_w_per_m_k": {"100 K": 0.14, "150 K": 0.147, "200 K": 0.15, "250 K": 0.151, "300 K": 0.152, "400 K": 0.153, "500 K": 0.153, "600 K": 0.153}, "notes_on_the_results": {"cautions": ["In this cell, some interpolated modes away from Γ are imaginary, and are left out."]}}, "notes_on_the_results": {"remarks": ["1 of the 6 melts showed Bragg peaks at first, and ended amorphous only when cooled again, faster."]}, "run_times": ["r²SCAN+rVV10 relaxation, perturbation theory and Allen–Feldman sums in our DFT code (97 atoms): 1,223 s on 16 vCPUs (AMD EPYC)."]}